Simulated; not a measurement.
{"formula": "ZrCo3As2", "space_group": "C2/m", "property": "orbital make-up of the electronic states", "method": {"name": "r²SCAN, with Löwdin's projections of the states", "program": "our DFT code", "known_error": "In our tests on 61 crystals, our DFT code and VASP agreed within 0.05 eV on a centre and 1 point on a share nine times in ten, but another choice of orbitals often changes a share by 10 to 60% of itself, and typically moves a centre by 0.1 eV, or by 0.3 for an early metal's d and 0.7 for a metal's p."}, "notes": ["Our DFT code projects the states on free atoms' orbitals, made orthogonal by Löwdin's method, and our own script averages over energy, so counts and shares are approximate.", "A shell's centre is the mean energy of the middle 80% of its filled states, over all its element's atoms, and its marks are the means around their 10% and 90% points. Its count includes its share of the bonds, so a formally empty shell has one too.", "Energies are from the Fermi level, and states are counted down to −12 eV, or −17 for Zr 4d, As 4s and As 4p. A shell may have gaps between its marks, so its centre is a mean and needn't be a level. Weight in a distant band can pull a mark far out, and the centre too.", "Densities of states are of both spins, and are converged to about 5%, except beside narrow peaks and in dips. Those at the Fermi level are averaged over about 0.1 eV, so beside a steep edge they take in its tail.", "The rest of the states lies in shells that aren't named, such as most elements' outer s, or in no orbital, as between the atoms. Most metals' empty p shells aren't projected on, so their neighbours' counts and shares take in part of that weight.", "The remaining notes are on the crystal's structure and ground state.", "r²SCAN puts the magnetic metals Cr, Fe and Co too low in energy beside many of their compounds, so one that has been made can seem unstable, most of all where that element is among its competing phases.", "r²SCAN can give a metal moments that are too large, or that the real one lacks, and can choose the wrong order."], "structure": {"cell": {"a": 15.115, "b": 3.711, "c": 9.149, "beta": 107.61}, "sites": [["Zr", "2a", 0, 0, 0], ["Zr", "4i", 0.1543, 0, 0.6925], ["Co", "2d", 0, 0.5, 0.5], ["Co", "4i", 0.0405, 0, 0.3348], ["Co", "4i", 0.215, 0, 0.39], ["Co", "4i", 0.3194, 0, 0.0322], ["Co", "4i", 0.3835, 0, 0.8017], ["As", "4i", 0.1979, 0, 0.1326], ["As", "4i", 0.3602, 0, 0.5437], ["As", "4i", 0.4595, 0, 0.2145]], "relaxed_in": "r²SCAN", "starting_structure": "a calculated one from the Alexandria database"}, "values": {"filled_shells": {"Zr 4d": {"electrons_per_atom": 3.2, "centre_eV": -3.0, "lower_mark_eV": -7.8, "upper_mark_eV": -0.7}, "Co 3d": {"electrons_per_atom": 7.9, "centre_eV": -2.03, "lower_mark_eV": -4.3, "upper_mark_eV": -0.7}, "As 4s": {"electrons_per_atom": 1.5, "centre_eV": -12.83, "lower_mark_eV": -14.0, "upper_mark_eV": -9.2}, "As 4p": {"electrons_per_atom": 3.7, "centre_eV": -5.25, "lower_mark_eV": -7.2, "upper_mark_eV": -2.6}}, "states_at_the_fermi_level_per_eV_per_atom": 0.38, "mean_states_per_eV_per_atom_in_ranges_from_the_fermi_level": {"−1.5 to 0 eV": 1.15, "−0.3 to 0 eV": 0.44, "0 to 0.3 eV": 0.41, "0 to 1.5 eV": 0.58}, "shares_at_the_fermi_level_percent": {"Co 3d": 71, "Zr 4d": 15, "As 4p": 10, "As 4s": 1, "the rest": 4}, "states_at_the_fermi_level_per_eV_per_atom_of_its_element": {"Zr 4d": 0.34, "Co 3d": 0.54, "As 4s": 0.009, "As 4p": 0.11}}, "ground_state": {"method": "r²SCAN", "program": "our DFT code", "energy_above_hull_meV_per_atom": 52, "magnetic_order": "ferrimagnetic"}, "notes_on_the_results": {"notes": ["Within 1.5 eV of the Fermi level the density of states, per eV and atom and averaged over about 0.1 eV, is highest (1.87) at the lower end of that range. Within 1.5 eV of the Fermi level it is lowest (0.37) at −0.05 eV."]}, "run_times": {"this_property": ["Our DFT code, r²SCAN single point with density of states (18 atoms, 400 k-points, 2,592-point k-mesh for the density of states, spin-polarised): 12 min on 16 vCPUs (Intel Xeon)."]}}